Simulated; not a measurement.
{"formula": "CuAg3Au4", "space_group": "I4/mmm", "property": "Bader charges", "method": {"name": "r²SCAN, with Bader's analysis of the density", "program": "our DFT code", "known_error": "In our tests on over 100 crystals, our DFT code's and VASP's mean charges of an element differed by 0.01 e in the median, and by about 0.3 e at most, in perchlorates, where our DFT code's match a calculation with all the electrons."}, "notes": ["A Bader charge is not an oxidation state: in a salt it's usually smaller, and in an alloy it also counts how the atoms share the space.", "Our own script averages the atoms' charges, and gives any maximum of the density on a bond between two like atoms of a non-metal or metalloid to those atoms.", "Electrons between the atoms, as in an electride, count as an atom's unless the density has a maximum there.", "The values leave out spin–orbit coupling."], "values": {"mean_charges_e": {"Cu": 0.36, "Ag": 0.21, "Au": -0.25}, "mean_basin_volumes_Å3": {"Cu": 11.9, "Ag": 15.6, "Au": 18.7}}, "structure": {"cell": {"a": 4.06, "c": 16.197}, "sites": [["Cu", "2a", 0, 0, 0], ["Ag", "2b", 0, 0, 0.5], ["Ag", "4e", 0, 0, 0.2502], ["Au", "8g", 0, 0.5, 0.1202]], "relaxed_in": "r²SCAN", "starting_structure": "a calculated one from the Alexandria database"}, "ground_state": {"method": "r²SCAN", "program": "our DFT code", "energy_above_hull_meV_per_atom": 23, "magnetic_order": "none"}, "run_times": {"this_property": ["Our DFT code, r²SCAN single point with Bader charges (8 atoms, 675 k-points): 24 s on 4 vCPUs (AMD EPYC)."]}}